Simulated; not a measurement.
{"formula": "Sr2CoGe2O7", "space_group": "P-42_1m", "property": "band gap and magnetic moments under pressure", "method": {"name": "r²SCAN+U (U = 2.3 eV on Co), from cells of slightly less and more volume with the shape and atoms relaxed, at 0 K", "program": "dft", "known_error": "In our tests of r²SCAN on nine mostly stiff crystals without moments, the gap's dE/d ln V was on average 1.0 eV from the measured one and its dE/dP 7 meV per GPa, though a soft crystal's error per GPa can be many times that, and those tests say nothing of a magnet's slopes."}, "notes": ["The remaining notes are on the crystal's structure and ground state.", "In our tests on oxides, the gap in r²SCAN with a U missed measured ones by 0.5 eV on average, and was about as often too wide as too narrow.", "r²SCAN+U can choose the wrong magnetic order, or give one to a crystal that really has none."], "caution": "Some of these results are doubtful; see the notes after them.", "structure": {"cell": {"a": 8.183, "c": 5.328}, "sites": [["Sr", "4e", 0.1653, 0.6653, 0.4933], ["Co", "2a", 0, 0, 0], ["Ge", "4e", 0.3574, 0.8574, 0.0496], ["O", "2c", 0, 0.5, 0.8181], ["O", "4e", 0.3616, 0.8616, 0.7263], ["O", "8f", 0.0815, 0.1798, 0.7909]], "relaxed_in": "r²SCAN+U (U = 2.3 eV on Co)", "starting_structure": "a measured one from the Crystallography Open Database"}, "values": {"gap_slope_with_pressure_meV_per_GPa": 2.0, "gap_slope_with_log_volume_eV": -0.17, "least_direct_gap_slope_with_log_volume_eV": -0.09, "log_moment_slope_with_log_volume": 0.01, "hydrostatic_bulk_modulus_GPa": 85.0}, "ground_state": {"method": "r²SCAN+U", "program": "dft", "energy_above_hull_meV_per_atom": 0, "band_gap_eV": 2.62, "magnetic_order": "antiferromagnetic"}, "notes_on_the_results": {"notes": ["With 2% less and more volume (steps of 0.02 in ln V), and the shape and atoms relaxed, in the same magnetic order, the pressure changes by +1.77 and −1.63 GPa, which is a bulk modulus of 85.0 GPa. Each 1% of volume changes a by 0.32% and c by 0.36%.", "The r²SCAN+U gap changes by +3 meV when squeezed and by −4 meV when stretched, so dE/d ln V is −0.17 eV and dE/dP is 2.0 meV per GPa.", "The least direct gap changes by +1 meV when squeezed and by −2 meV when stretched, so its dE/d ln V is −0.09 eV and its dE/dP is 1.0 meV per GPa.", "The integral of the spin density's size, which is 0.25 μB per atom, changes by −0.02% when squeezed and by +0.02% when stretched, so d ln m/d ln V is 0.01.", "A slope of under 1 eV in the volume is within the method's error, so even its sign is unsure."]}, "run_times": {"this_property": ["r²SCAN+U relaxation in a fixed cell, 5 runs (24 atoms, 175 k-points, spin-polarised): from 54 s (1 step) to 1.9 min (5 steps) on 16 vCPUs (AMD EPYC), summing to 7.2 min.", "r²SCAN+U single point with band energies, 3 runs (24 atoms, 175 k-points, spin-polarised): from 36 s (bands at 19 k-points) to 45 s (bands at 35 k-points) on 16 vCPUs (AMD EPYC), summing to 2.0 min.", "Together these used 2.5 vCPU-hours."]}}